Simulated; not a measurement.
{"formula": "Ag2SO3", "space_group": "P2_1/c", "property": "point defect", "of": {"defect": "F on O's site", "site": ["O", "4e", 0.3462, 0.2196, 0.784]}, "method": {"name": "HSE06 supercell at one k-point, with the atoms held where r²SCAN left them after a search in PBEsol, and corrected for its size", "program": "VASP 6.6.1, with our DFT code for the band gap and the permittivities, and pydefect 0.10.1 for the correction"}, "notes": ["Only the nearest neighbours are listed, so longer bonds may be left out.", "The remaining notes are on the crystal's structure and ground state.", "r²SCAN puts Cu's and Ag's filled d levels too high, so such a compound's gap is typically 0.8 to 1.5 eV too narrow, and can close."], "caution": "Some of these results are doubtful; see the notes after them.", "structure": {"cell": {"a": 4.603, "b": 8.01, "c": 10.276, "beta": 111.88}, "sites": [["Ag", "4e", 0.069, 0.0217, 0.2027], ["Ag", "4e", 0.3652, 0.1129, 0.5641], ["S", "4e", 0.313, 0.7076, 0.6201], ["O", "4e", 0.1644, 0.6238, 0.1281], ["O", "4e", 0.3086, 0.6944, 0.4721], ["O", "4e", 0.3462, 0.2196, 0.784]], "relaxed_in": "r²SCAN", "starting_structure": "a measured one from the Crystallography Open Database"}, "values": {"host_band_gap_eV": 3.51, "stable_charges": [1, 0, -1], "transition_levels": [{"charges": "+1/0", "above_valence_band_eV": 1.97, "below_conduction_band_eV": 1.54}, {"charges": "0/-1", "above_valence_band_eV": 1.98, "below_conduction_band_eV": 1.53}]}, "ground_state": {"method": "r²SCAN", "program": "our DFT code", "energy_above_hull_meV_per_atom": 97, "magnetic_order": "none"}, "notes_on_the_results": {"notes": ["Charges from +1 to −1 were calculated, in a supercell of 96 atoms whose images lie 12.2 Å apart. There, at one mean-value k-point, away from Γ, VASP relaxed 13 defect structures with PBEsol, and then, with r²SCAN, the best at each charge that the defect held. A relaxation stops, often at its first step in the second functional, once it is predicted to gain under 4 meV more in the first or 8 meV in the second, and that gain is counted. One that runs out of steps may have up to 50 meV left. The size correction (after Kumagai and Oba) uses a static permittivity of 8.4 to 11.1 by axis. Of three sites it is on the one that is lowest at a charge of +1, by 0.04 and 0.07 eV in PBEsol. Its other charges were started only there, and on another site its levels may differ.", "VASP then ran HSE06 on three of the defect's structures and on the perfect cell, with the atoms held. Those are the states that were stable in r²SCAN or might become so, and the hybrid hasn't tested any other charge. The valence-band top is the perfect cell's highest level, moved by r²SCAN's step from its k-point to the true top, and the gap of 3.5 eV is HSE06's by our DFT code.", "As the Fermi level rises through the gap, the defect's charge goes from +1 to 0, then −1. (+1/0) lies 1.97 eV above the valence-band top and 1.54 eV below the conduction-band bottom. (0/−1) lies 1.98 eV above the valence-band top and 1.53 eV below the conduction-band bottom.", "Counting from the valence-band top, the study from r²SCAN's energies, in the same gap, has (+1/0) at 1.62 eV; (0/−1) at 1.99 eV.", "At a charge of +1, it has 1 S at 1.69 Å, where O had 1 S at 1.51 Å. At a charge of 0, with one unpaired electron and 74% of the atoms' spin on one S and two O, it has 3 Ag at 2.24 to 2.36 Å, where O had 1 S at 1.51 Å and 2 Ag at 2.41 to 2.45 Å (of which 1 S is now 2.95 Å away), and lies 0.6 Å off the site, and one S atom has moved 0.9 Å away from the defect's site. At a charge of −1, it has 3 Ag at 2.21 to 2.32 Å, where O had 1 S at 1.51 Å and 1 Ag at 2.45 Å (of which 1 S is now 3.17 Å away), and lies 0.8 Å off the site, and one S atom has moved 0.9 Å away from the defect's site.", "At a charge of 0, HSE06 leaves a force of 0.7 eV/Å, net of any in the perfect cell, on an atom, so that state might gain up to some tenths of an eV by relaxing.", "The charge 0 is stable by only 0.01 eV, which is within this method's error, so it may not be stable at all. HSE06 often makes so wide a gap too narrow, by a few tenths of an eV or, in the widest, by over 2 eV, so levels may lie further from one edge or both than is given, and one just inside the true gap may be missed."], "on_the_method": {"known_error": "Twenty donors' levels were 0.13 eV from measured ones on average, but the eight deeper than 0.1 eV were 0.3 off and the worst 1.2."}}, "run_times": {"this_property": ["Our DFT code, r²SCAN single point (24 atoms, 36 k-points): 14 s on 4 vCPUs (AMD EPYC).", "Our DFT code, HSE06 single point with band energies (24 atoms, 45 k-points, bands at 3 k-points): 5.0 min on 16 vCPUs (AMD EPYC).", "Our DFT code, r²SCAN single point with band energies (24 atoms, 64 k-points, bands at 4 k-points): 10 s on 16 vCPUs (AMD EPYC).", "Our DFT code, r²SCAN DFPT Γ-point phonons, permittivity and Born charges with their ground state (24 atoms, 54 k-points, further k-points of its own for the field's response): 6 s on one H100 GPU.", "pydefect, finite-size charge corrections, 14 runs: 2 to 4 s each on 4 vCPUs, summing to 35 s.", "Its runs, timed or not, include those on the perfect crystal, and the semilocal search for the defect's structures."]}}